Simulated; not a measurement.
{"formula": "KAgO", "space_group": "I4/mmm", "property": "point defect", "of": {"defect": "interstitial K"}, "method": {"name": "r²SCAN supercell at one k-point, searched from several starting structures in PBEsol, relaxed in VASP, given its energies by single points in our DFT code, corrected for its size, and set against HSE06's band edges", "program": "VASP 6.6.1 for the supercells' structures, with our DFT code for their energies, our DFT code for the band edges and the permittivity, and pydefect 0.10.1 for the correction", "known_error": "This sort of defect wasn't checked systematically, but donors' levels deeper than 0.1 eV were 0.4 eV from measured ones on average, and anion vacancies' 0.6 eV; formation energies were 0.5 eV off for Schottky and Frenkel pairs, nearly all in halides, and a like calculation of neutral oxygen vacancies was 0.8 eV off. All those tests but the oxygen vacancies' had VASP's energies for the supercells, and not our DFT code's. The cells weren't relaxed again in our DFT code, which would usually change the energies only slightly."}, "notes": ["Charges from +1 to −1 were calculated, in a supercell of 48 atoms whose images lie 10.9 Å apart. There, at one mean-value k-point, away from Γ, VASP relaxed four defect structures with PBEsol, and then, with r²SCAN, the best at each charge that the defect held. A relaxation stops, often at its first step in the second functional, once it is predicted to gain under 4 meV more in the first or 8 meV in the second, and that gain is counted. One that runs out of steps may have up to 50 meV left. The size correction (after Kumagai and Oba) uses a static permittivity of 5.0 to 6.3 by axis.", "The remaining notes are on the crystal's structure and ground state.", "r²SCAN puts Cu's and Ag's filled d levels too high, so such a compound's gap is typically 0.8 to 1.5 eV too narrow, and can close."], "caution": "Some of these results are doubtful; see the notes after them.", "structure": {"cell": {"a": 9.837, "c": 5.447}, "sites": [["K", "8i", 0.3213, 0, 0], ["Ag", "8h", 0.3513, 0.3513, 0], ["O", "8j", 0.2049, 0.5, 0]], "relaxed_in": "r²SCAN", "starting_structure": "a measured one from the Crystallography Open Database"}, "values": {"host_band_gap_eV": 2.94, "stable_charges": [1, 0], "transition_levels": [{"charges": "+1/0", "above_valence_band_eV": 2.93, "below_conduction_band_eV": 0.01, "kind": "probably a shallow donor"}], "formation_energy_with_fermi_level_at_valence_band_top_eV": {"+1": -0.76, "0": 2.17}, "formation_energy_with_fermi_level_in_mid_gap_eV": 0.71, "growth_for_these_energies": {"favours_the_defect": "most", "chemical_potentials_from_elements_at_0_K_eV": {"K": -1.11}, "in_equilibrium_with": ["elemental Ag", "solid K₃AgO₂ from the Materials Project"]}, "opposite_growth": {"chemical_potentials_from_elements_at_0_K_eV": {"K": -1.56}, "in_equilibrium_with": ["elemental Ag", "O₂ gas at 1000 K and 1 bar"], "adds_to_formation_energy_eV": 0.45}, "unpaired_electrons": {"+1": 0, "0": 1}}, "ground_state": {"method": "r²SCAN", "program": "our DFT code", "energy_above_hull_meV_per_atom": 0, "magnetic_order": "none"}, "notes_on_the_results": {"notes": ["Aligned by the mean electrostatic potential, HSE06's valence-band top lies 0.75 eV below r²SCAN's, and its conduction-band bottom 0.31 eV above r²SCAN's, whose gap is 1.88 eV with the supercell's settings. Unless it is said below, a deep level stays put while those edges move, so its depth changes by that edge's shift.", "The formation energies and levels are from single points in our DFT code with r²SCAN, at the same k-point, on the structures that VASP relaxed: the perfect cell's and the defect's at charges of +1, 0 and −1. The elements' energies are our DFT code's too, as the chemical potentials are. The structures, the spins and the orbitals that decide which states count are VASP's. So are r²SCAN's own gap and band edges above.", "At a charge of 0 the electron has a wide orbital made of the band's own states, so that electron's energy is counted from the conduction-band bottom, and moves with it from r²SCAN to HSE06.", "At a charge of +1, it has 4 K at 3.36 Å, 8 Ag at 3.39 Å and 8 O at 3.94 Å. At a charge of 0, with one unpaired electron, it has 4 K at 3.35 Å, 8 Ag at 3.41 Å and 8 O at 3.96 Å.", "From its element at 0 K, whatever else that would form, it costs 1.11 eV less.", "With the Fermi level at the valence-band top, the formation energy is 5.66 eV at a charge of −1. By these runs that charge is never stable, and in a larger cell the defect may not keep it.", "O₂ is taken as no richer than at 1000 K and 1 bar, and all else is at 0 K. With the Fermi level less than 0.76 eV above the valence-band top its energy is below zero, so it would form until it had pushed the Fermi level back.", "The level (+1/0) is probably shallow, since nearly all of its depth is the correction for the cell's size. Only its likeliest places were calculated, so a lower one may have been missed. Only the nearest neighbours are listed, so longer bonds may be left out. HSE06 often makes so wide a gap too narrow, by a few tenths of an eV or, in the widest, by over 2 eV, so levels may lie further from one edge or both than is given, and one just inside the true gap may be missed. The edges' error also passes into the formation energies of charged states, and of those with a shallow or localised carrier."]}, "run_times": {"this_property": ["Our DFT code, r²SCAN single point (12 atoms, 45 k-points): 5 s on 4 vCPUs (Intel Xeon).", "Our DFT code, HSE06 single point with band energies (12 atoms, 45 k-points, bands at 2 k-points): 47 s on 16 vCPUs (Intel Xeon).", "Our DFT code, r²SCAN single point with band energies (12 atoms, 81 k-points, bands at 4 k-points): 7 s on 4 vCPUs (Intel Xeon).", "Our DFT code, r²SCAN DFPT Γ-point phonons, permittivity and Born charges with their ground state (12 atoms, 81 k-points, further k-points of its own for the field's response): 36 s on 16 vCPUs (AMD EPYC).", "pydefect, finite-size charge corrections, 5 runs: 2 to 3 s each on 4 vCPUs (Intel Xeon), summing to 11 s.", "Our DFT code, r²SCAN single point, 4 runs (1 k-point): from 22 s (49 atoms, charged cell) to 46 s (49 atoms, spin-polarised) on 4 vCPUs (Intel Xeon), summing to 2.0 min.", "Its runs, timed or not, include those on the perfect crystal, and any on an element, but not those behind its hull of competing phases."]}}